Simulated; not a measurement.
{"formula": "Sr3CoRuO6", "space_group": "C2/c", "property": "orbital make-up of the electronic states", "method": {"name": "r²SCAN+U (U = 2.3 eV on Co), with Löwdin's projections of the states", "program": "our DFT code", "known_error": "In our tests on eleven compounds of Cr to Ni, VASP's U, which acts on other orbitals than our DFT code's, gave the d states 1 to 9 points more of the valence edge, in one made the lowest empty state another band's, and moved the d states' centre up by up to 0.4 eV and the anion's p down by up to 0.6 in the five where those were compared, while another choice of orbitals often changes a share by 10 to 60% of itself."}, "notes": ["Our DFT code projects the states on free atoms' orbitals, made orthogonal by Löwdin's method, and our own script averages over energy, so counts and shares are approximate.", "A shell's centre is the mean energy of the middle 80% of its filled states, over all its element's atoms, and its marks are the means around their 10% and 90% points. Its count includes its share of the bonds, so a formally empty shell has one too.", "What a shell has below the lowest energy that is counted, as in the 2s bands of N, O and F, is left out, so its count can be short.", "Energies are from the valence-band top, and states are counted down to −12 eV. A shell may have gaps between its marks, so its centre is a mean and needn't be a level. Weight in a distant band can pull a mark far out, and the centre too.", "The U lowers the filled states of the shell that it acts on and raises the empty ones, so these figures depend on its size.", "The shares of the highest filled and the lowest empty state are means over any states that are degenerate with them. Those within 0.3 eV can differ, since a flatter band nearby can outweigh that state.", "The rest of the states lies in shells that aren't named, such as most elements' outer s, or in no orbital, as between the atoms. Most metals' empty p shells aren't projected on, so their neighbours' counts and shares take in part of that weight.", "The empty d shell of Sr is projected on for the shares, and not for the counts.", "The d shell of Sr is wide enough to take in part of the neighbours' states, so its weight in the filled states can be too high.", "The remaining notes are on the crystal's structure and ground state.", "r²SCAN+U can choose the wrong magnetic order, or give one to a crystal that really has none.", "With a U, an order of the d orbitals can distort a crystal far more than it really does."], "caution": "The crystal's structure or ground state is in some doubt; see the notes after the results.", "values": {"filled_shells": {"Co 3d": {"electrons_per_atom": 7.2, "centre_eV": -4.0, "lower_mark_eV": -6.1, "upper_mark_eV": -1.6}, "Ru 4d": {"electrons_per_atom": 5.9, "centre_eV": -3.7, "lower_mark_eV": -6.2, "upper_mark_eV": -0.2}, "O 2p": {"electrons_per_atom": 5.2, "centre_eV": -3.56, "lower_mark_eV": -5.7, "upper_mark_eV": -1.8}}, "shares_within_0.3_eV_of_the_valence_band_top_percent": {"Ru 4d": 64, "O 2p": 25, "Co 3d": 5, "Sr 4d": 4, "the rest": 3}, "shares_within_0.3_eV_of_the_conduction_band_bottom_percent": {"Ru 4d": 65, "O 2p": 24, "Sr 4d": 5, "Co 3d": 3, "the rest": 3}, "shares_of_the_highest_filled_state_percent": {"Ru 4d": 64, "O 2p": 26, "Co 3d": 4, "Sr 4d": 2, "the rest": 3}, "shares_of_the_lowest_empty_state_percent": {"Ru 4d": 65, "O 2p": 22, "Sr 4d": 7, "Co 3d": 2, "the rest": 3}}, "structure": {"cell": {"a": 9.116, "b": 9.638, "c": 6.794, "beta": 92.68}, "sites": [["Sr", "4e", 0, 0.1148, 0.25], ["Sr", "8f", 0.1832, 0.4323, 0.3897], ["Co", "4e", 0, 0.7637, 0.25], ["Ru", "4c", 0.25, 0.25, 0], ["O", "8f", 0.0695, 0.3484, 0.0544], ["O", "8f", 0.1224, 0.0868, 0.9082], ["O", "8f", 0.2145, 0.3141, 0.7142]], "relaxed_in": "r²SCAN+U (U = 2.3 eV on Co)", "starting_structure": "a calculated one from the Materials Project"}, "ground_state": {"method": "r²SCAN+U", "program": "our DFT code", "energy_above_hull_meV_per_atom": 0, "magnetic_order": "antiferromagnetic"}, "notes_on_the_results": {"notes": ["The remaining notes are on the crystal's structure and ground state.", "The crystal's relaxation began in space group R-3c with 22 atoms in the primitive cell, and didn't keep that symmetry.", "The electrons with a U may settle in several states, and this is the lowest that a search found in this cell.", "The crystal has moments on Ru, which has no U, and in our tests on such compounds the gap in r²SCAN+U was typically a third of HSE06's.", "The ground state leaves out spin–orbit coupling, which is strong on Ru, and can change or remove the moments, and with them the order and any gap."]}, "run_times": {"this_property": ["Our DFT code, r²SCAN+U single point with density of states, 2 runs (44 atoms, 60 k-points, 324-point k-mesh for the density of states, spin-polarised): 5.1 to 5.3 min each on 16 vCPUs (AMD EPYC).", "Of these, the runs added for the analysis of the shells (methods run: r²SCAN+U) used 82 vCPU-minutes.", "Of these, the runs added for the analysis of the band edges (methods run: r²SCAN+U) used 85 vCPU-minutes.", "A calculation may also rest on runs that weren't added for it."]}}